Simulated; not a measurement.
{"series": "Core levels after a step on hydroxylated monoclinic HfO₂(-111), with 2.3 terminal OH and 2.3 bridging OH per nm²: TaL₅ binds at O–H and loses L as HL", "what_changes": "the ligand L", "about": "These values are gathered from the members' own records, and the series may have further members that aren't given here. A pair of members is compared in the methods that have both. The methods disagree on it if two put it in opposite orders, each by more than any stated margin, and it's otherwise too close to tell if one is within that margin. Signs are counted likewise. A percentage is null where the mean size is within the margin. Agreement between methods doesn't show that they're right.", "quantities": [{"quantity": "Ta 4f7/2 binding energy from the clean face's vacuum level, in eV", "methods_and_checks": ["Plane-wave PAW DFT in VASP 6.6.1, as the difference of total energies with and without a core hole, corrected on a surface for the hole's periodic images. Each functional takes the same structure, which r²SCAN+rVV10 in our DFT code relaxed, mostly from a learned potential's proposal. Each element's binding energies are tied to one measured line, so the functionals' agreement on their size shows little, and it's their changes between members that test them. The runs have a frozen core, and on our test molecules r²SCAN's 2p shifts of Al, Si, P and S were on average 6 to 7% larger than all-electron PySCF's, by up to 0.6 eV, and some metals' were off by as large a share or more. A small shift whose initial- and final-state parts nearly cancel can be off by a larger one. A member with unlike atoms of an element gives the sort that its note names. Unless the quantity names an element, that atom can be of another element from one member to the next, as the one that binds comes first. Outside metals each face has its own zero, its vacuum level, so a change of binding energy between faces includes that of their potentials, and spectra wouldn't show it as it stands. Members can differ in their site and coverage, and their own records have the known errors."], "members": [{"member": "Cl", "note": "4f7/2 of Ta in Cl4Ta, bonded to 4 Cl, and to 2 O of the surface; its own record has a doubt; its sort is unchecked against measurements", "r²SCAN": 31.55, "HSE06": 31.58, "PBEsol": 30.95}, {"member": "NMe₂", "note": "4f7/2 of Ta in C8H24N4Ta, bonded to 4 N, and to 2 O of the surface; its sort is unchecked against measurements", "r²SCAN": 30.17, "HSE06": 30.18, "PBEsol": 29.61}], "agreement": {"margin": 0.1, "all methods": {"on_each_member's_sign": {"agree": 2, "disagree": 0}, "on_each_pair's_order": {"agree": 1, "disagree": 0}}, "HSE06 against r²SCAN": {"on_each_member's_sign": {"agree": 2, "disagree": 0}, "on_each_pair's_order": {"agree": 1, "disagree": 0}, "mean_difference": 0.02, "mean_absolute_difference_as_percent_of_the_mean_size": 0.1, "mean_absolute_difference_in_changes_between_members_as_percent_of_their_mean_size": 1.4}, "PBEsol against r²SCAN": {"on_each_member's_sign": {"agree": 2, "disagree": 0}, "on_each_pair's_order": {"agree": 1, "disagree": 0}, "mean_difference": -0.58, "mean_absolute_difference_as_percent_of_the_mean_size": 1.9, "mean_absolute_difference_in_changes_between_members_as_percent_of_their_mean_size": 2.9}}}, {"quantity": "shift from the substrate's own line, of a surface atom that the species has changed, in eV", "methods_and_checks": ["Plane-wave PAW DFT in VASP 6.6.1, as the difference of total energies with and without a core hole, corrected on a surface for the hole's periodic images. Each functional takes the same structure, which r²SCAN+rVV10 in our DFT code relaxed, mostly from a learned potential's proposal. Each element's binding energies are tied to one measured line, so the functionals' agreement on their size shows little, and it's their changes between members that test them. The runs have a frozen core, and on our test molecules r²SCAN's 2p shifts of Al, Si, P and S were on average 6 to 7% larger than all-electron PySCF's, by up to 0.6 eV, and some metals' were off by as large a share or more. A small shift whose initial- and final-state parts nearly cancel can be off by a larger one. A member with unlike atoms of an element gives the sort that its note names. Unless the quantity names an element, that atom can be of another element from one member to the next, as the one that binds comes first. Outside metals each face has its own zero, its vacuum level, so a change of binding energy between faces includes that of their potentials, and spectra wouldn't show it as it stands. Members can differ in their site and coverage, and their own records have the known errors."], "members": [{"member": "Cl", "note": "4f7/2 of surface Hf bonded to 6 O, and to Cl of the species; its own record has a doubt; its sort is unchecked against measurements", "r²SCAN": 0.23, "HSE06": 0.25, "PBEsol": 0.2}, {"member": "NMe₂", "note": "1s of surface O bonded to 2 Hf, and to Ta of the species; its sort is unchecked against measurements", "r²SCAN": -0.12, "HSE06": -0.11, "PBEsol": -0.14}], "agreement": {"margin": 0.1, "all methods": {"on_each_member's_sign": {"agree": 2, "disagree": 0}, "on_each_pair's_order": {"agree": 1, "disagree": 0}}, "HSE06 against r²SCAN": {"on_each_member's_sign": {"agree": 2, "disagree": 0}, "on_each_pair's_order": {"agree": 1, "disagree": 0}, "mean_difference": 0.015, "mean_absolute_difference_as_percent_of_the_mean_size": 8.6, "mean_absolute_difference_in_changes_between_members_as_percent_of_their_mean_size": 2.9}, "PBEsol against r²SCAN": {"on_each_member's_sign": {"agree": 2, "disagree": 0}, "on_each_pair's_order": {"agree": 1, "disagree": 0}, "mean_difference": -0.025, "mean_absolute_difference_as_percent_of_the_mean_size": 14.3, "mean_absolute_difference_in_changes_between_members_as_percent_of_their_mean_size": 2.9}}}]}